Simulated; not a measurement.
{"formula": "MnPdRhSe4", "space_group": "Cm", "property": "orbital make-up of the electronic states", "method": {"name": "r²SCAN, with Löwdin's projections of the states", "program": "our DFT code", "known_error": "In our tests on 61 crystals, our DFT code and VASP agreed within 0.05 eV on a centre and 1 point on a share nine times in ten, but another choice of orbitals often changes a share by 10 to 60% of itself, and typically moves a centre by 0.1 eV, or by 0.3 for an early metal's d and 0.7 for a metal's p."}, "notes": ["Our DFT code projects the states on free atoms' orbitals, made orthogonal by Löwdin's method, and our own script averages over energy, so counts and shares are approximate.", "A shell's centre is the mean energy of the middle 80% of its filled states, over all its element's atoms, and its marks are the means around their 10% and 90% points. Its count includes its share of the bonds, so a formally empty shell has one too.", "Energies are from the Fermi level, and states are counted down to −12 eV, or −17 for Se 4p. A shell may have gaps between its marks, so its centre is a mean and needn't be a level. Weight in a distant band can pull a mark far out, and the centre too.", "Densities of states are of both spins, and are converged to about 5%, except beside narrow peaks and in dips. Those at the Fermi level are averaged over about 0.1 eV, so beside a steep edge they take in its tail.", "The rest of the states lies in shells that aren't named, such as most elements' outer s, or in no orbital, as between the atoms. Most metals' empty p shells aren't projected on, so their neighbours' counts and shares take in part of that weight.", "These states are calculated without spin–orbit coupling, which would split Se 4p.", "The remaining notes are on the crystal's structure and ground state.", "A non-collinear magnetic order, of which none was calculated, may be lower.", "Without a U, r²SCAN can turn an insulating sulfide or selenide with moments into a metal, as r²SCAN did GaV₄S₈ in our tests, though most such metals had no gap in HSE06 either.", "r²SCAN can give a metal moments that are too large, or that the real one lacks, and can choose the wrong order."], "structure": {"cell": {"a": 13.092, "b": 3.756, "c": 6.523, "beta": 119.51}, "sites": [["Mn", "2a", 0, 0, 0], ["Pd", "2a", 0.2541, 0, 0.2731], ["Rh", "2a", 0.7443, 0, 0.7373], ["Se", "2a", 0.13, 0, 0.4772], ["Se", "2a", 0.3634, 0, 0.0305], ["Se", "2a", 0.6291, 0, 0.9611], ["Se", "2a", 0.869, 0, 0.548]], "relaxed_in": "r²SCAN", "starting_structure": "a calculated one from the Open Quantum Materials Database"}, "values": {"filled_shells": {"Mn 3d": {"electrons_per_atom": 5.4, "centre_eV": -3.6, "lower_mark_eV": -5.2, "upper_mark_eV": -1.6}, "Pd 4d": {"electrons_per_atom": 8.9, "centre_eV": -3.72, "lower_mark_eV": -5.5, "upper_mark_eV": -1.8}, "Rh 4d": {"electrons_per_atom": 8.0, "centre_eV": -3.04, "lower_mark_eV": -5.4, "upper_mark_eV": -1.3}, "Se 4p": {"electrons_per_atom": 4.5, "centre_eV": -3.92, "lower_mark_eV": -6.1, "upper_mark_eV": -1.2}}, "states_at_the_fermi_level_per_eV_per_atom": 0.31, "mean_states_per_eV_per_atom_in_ranges_from_the_fermi_level": {"−1.5 to 0 eV": 0.47, "−0.3 to 0 eV": 0.25, "0 to 0.3 eV": 0.52, "0 to 1.5 eV": 0.61}, "shares_at_the_fermi_level_percent": {"Se 4p": 49, "Pd 4d": 23, "Rh 4d": 10, "Mn 3d": 9, "the rest": 8}, "states_at_the_fermi_level_per_eV_per_atom_of_its_element": {"Mn 3d": 0.19, "Pd 4d": 0.51, "Rh 4d": 0.22, "Se 4p": 0.27}}, "ground_state": {"method": "r²SCAN", "program": "our DFT code", "energy_above_hull_meV_per_atom": 85, "magnetic_order": "antiferromagnetic"}, "notes_on_the_results": {"notes": ["Within 1.5 eV of the Fermi level the density of states, per eV and atom and averaged over about 0.1 eV, is highest (0.87) at the lower end of that range. Within 1.5 eV of the Fermi level it is lowest (0.24) at −0.15 eV."]}, "run_times": {"this_property": ["Our DFT code, r²SCAN single point with density of states (14 atoms, 180 k-points, 1,080-point k-mesh for the density of states, spin-polarised): 2.1 min on 16 vCPUs (AMD EPYC)."]}}